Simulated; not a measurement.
{"formula": "BaCoO3", "space_group": "P6_3/mmc", "property": "magnetic ground state among collinear orders", "method": {"name": "r²SCAN+U (U = 2.3 eV on Co)", "program": "dft", "known_error": "On oxides and halides with a U in our tests, it told rightly whether a magnet has a net moment or is an antiferromagnet in 158 of 184, missed measured ordered moments by 0.3 μB on average, and gave an order to 10 of 11 that really have none."}, "notes": ["The moments are spins alone, and a site's is that within a sphere whose radius is about 0.4 of its atom's shortest bond.", "In our tests on oxides, the gap in r²SCAN with a U missed measured ones by 0.5 eV on average, and was about as often too wide as too narrow."], "caution": "Some of these results are doubtful; see the notes after them.", "values": {"magnetic_order": "ferromagnetic", "kind_of_order_is_decided_in_this_method": false, "net_moment_μB_per_formula_unit": 1.0, "magnetisation_T": 0.18, "site_moments_μB": {"Co": 0.97, "O": [0.0, -0.04]}, "list_of_orders": [{"order": "spins opposed in none of the Co–Co pairs at 2.38 Å and 2/3 at 5.67 Å", "energy_meV_per_magnetic_atom": -0.2}, {"order": "parallel spins", "energy_meV_per_magnetic_atom": 0}, {"order": "spins opposed in half of the Co–Co pairs at 2.38 Å and 2/3 at 5.67 Å", "energy_meV_per_magnetic_atom": 21}, {"order": "spins opposed in half of the Co–Co pairs at 2.38 Å and none at 5.67 Å", "energy_meV_per_magnetic_atom": 21}, {"order": "spins opposed in all of the Co–Co pairs at 2.38 Å and 2/3 at 5.67 Å", "energy_meV_per_magnetic_atom": 34}]}, "measured": ["The measured magnetic order is antiferromagnetic, with ferromagnetic chains, k = (1/3, 1/3, 0), by neutron diffraction, on a powder (quoted by Chin et al., arXiv:1905.09549, 2019).", "The measured ordered moment of its Co atoms is 0.53 μB, by neutron diffraction, on a powder (quoted by Chin et al., arXiv:1905.09549, 2019).", "A real order can be non-collinear, or repeat over a longer distance than any of the few arrangements that are calculated.", "An ordered moment that is measured by neutrons includes the orbital part, and in an antiferromagnet is lowered by zero-point fluctuations of the spins, while a calculated one is the spin within a sphere.", "Measured: ordered moment 0.53 μB (hexagonal, chains of face-sharing CoO6 octahedra, for Co, neutron powder diffraction)."], "structure": {"cell": {"a": 5.668, "c": 4.76}, "sites": [["Ba", "2c", "1/3", "2/3", 0.25], ["Co", "2a", 0, 0, 0], ["O", "6h", 0.8523, 0.7046, 0.25]], "relaxed_in": "r²SCAN+U (U = 2.3 eV on Co)", "starting_structure": "a calculated one from the Materials Project"}, "ground_state": {"method": "r²SCAN+U", "program": "dft", "energy_above_hull_meV_per_atom": 0}, "notes_on_the_results": {"notes": ["By their coarse meshes of k-points, the list's energies can be several meV off.", "The magnetic order is undecided, since the lowest states are too close to rank with confidence. One of them has opposed spins and no net moment, and the values are for another.", "No state is clearly lower than this one, of those found from 12 collinear starts. The list's distances and energies, per Co, are from rougher runs with fewer k-points, on the structure relaxed from parallel spins. With the full k-points, and relaxed only where that promised a gain, the best other state lies 0.2 meV per Co lower. That is so slight that parallel spins are shown by convention. The gap depends on the order: in r²SCAN+U and on the same k-points, another state, with opposed spins and no net moment, has a gap that is 0.05 eV wider. The list leaves out further states, from +34 up.", "The electrons with a U may settle in several states, and this is the lowest that a search found in this cell. The orbitals with a U have less symmetry than the starting structure, and the atoms were free to follow. A run that starts from free atoms' orbitals, with high parallel spins, ends instead in a metal. Before DFT's relaxation, which may have begun from a structure that a learned potential had relaxed, that lies 32 meV per atom above the lowest state that a search of the orbitals finds."]}}